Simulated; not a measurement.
{"formula": "LaAuSnTe3", "space_group": "P2_1/m", "property": "band gap under pressure", "method": {"name": "r²SCAN+rVV10, from cells of slightly less and more volume with the shape and atoms relaxed, at 0 K", "program": "dft", "known_error": "In our tests of r²SCAN on nine mostly stiff crystals without moments, the gap's dE/d ln V was on average 1.0 eV from the measured one and its dE/dP 7 meV per GPa, though a soft crystal's error per GPa can be many times that."}, "notes": ["The slopes leave out spin–orbit coupling, which can change them.", "The remaining notes are on the crystal's structure and ground state.", "Without spin–orbit coupling, a narrow gap in r²SCAN+rVV10 of a compound of Sb, Te, Hg or Tl can be too wide as well as too narrow."], "values": {"gap_slope_with_pressure_meV_per_GPa": -171, "gap_slope_with_log_volume_eV": 6.39, "least_direct_gap_slope_with_log_volume_eV": 2.26, "hydrostatic_bulk_modulus_GPa": 37.4}, "structure": {"cell": {"a": 8.996, "b": 4.339, "c": 9.741, "beta": 100.43}, "sites": [["La", "2e", 0.1671, 0.25, 0.2524], ["Au", "2e", 0.0772, 0.25, 0.5771], ["Sn", "2e", 0.6574, 0.25, 0.1518], ["Te", "2e", 0.0938, 0.25, 0.87], ["Te", "2e", 0.5923, 0.25, 0.8351], ["Te", "2e", 0.7438, 0.25, 0.491]], "relaxed_in": "r²SCAN+rVV10", "starting_structure": "a calculated one from the Alexandria database"}, "ground_state": {"method": "r²SCAN+rVV10", "program": "dft", "energy_above_hull_meV_per_atom": 86, "band_gap_eV": 0.56, "band_gap_with_spin_orbit_eV": 0.53, "magnetic_order": "none"}, "notes_on_the_results": {"notes": ["With 2% less and more volume (steps of 0.02 in ln V), and the shape and atoms relaxed, the pressure changes by +0.80 and −0.70 GPa, which is a bulk modulus of 37.4 GPa. Each 1% of volume changes a by 0.42%, b by 0.19% and c by 0.30%, and the angles too.", "The r²SCAN+rVV10 gap changes by −126 meV when squeezed and by +129 meV when stretched, so dE/d ln V is 6.39 eV and dE/dP is −170.8 meV per GPa.", "The least direct gap changes by −45 meV when squeezed and by +46 meV when stretched, so its dE/d ln V is 2.26 eV and its dE/dP is −60.3 meV per GPa."]}, "run_times": {"this_property": ["r²SCAN+rVV10 relaxation in a fixed cell, 9 runs (12 atoms, 100 k-points): from 17 s (3 steps) to 47 s (6 steps) on 16 vCPUs, summing to 3.9 min.", "r²SCAN+rVV10 single point with band energies, 3 runs (12 atoms, 72 k-points): from 11 s (bands at 33 k-points) to 25 s (bands at 55 k-points) on 16 vCPUs, summing to 48 s.", "Together these used 75 vCPU-minutes."]}}